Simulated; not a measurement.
{"formula": "Ga2AlTe3", "space_group": "C2/m", "property": "relaxed structure and formation energy", "method": {"name": "r²SCAN+rVV10", "program": "dft", "known_error": "On layered crystals in our tests, it missed measured formation enthalpies by 0.08 eV per atom and volumes by 1.9% on average. Its competing phases and elements may have used any of our builds. Put on one zero, their energies agreed within 0.13 meV per atom in nine of ten, but about one magnetic run in fifty ended in another state."}, "notes": ["The values with spin–orbit coupling rest on a further run, with no atom moved. All the others leave it out.", "The hull is built from a list of measured and predicted phases of these elements, in the same method. Most of those were relaxed by a learned potential and then loosely by DFT, which in a few left the potential's cell as it was.", "A label such as Ga1 counts that element's sites, in the structure's order.", "The formation energy is relative to α-Ga, fcc Al and trigonal Te.", "The gap in r²SCAN+rVV10 is typically 20 to 30% too narrow, by our tests."], "structure": {"cell": {"a": 17.776, "b": 4.091, "c": 10.638, "beta": 106.62}, "sites": [["Ga", "4i", 0.0625, 0, 0.0847], ["Ga", "4i", 0.3576, 0, 0.5861], ["Al", "4i", 0.2568, 0, 0.7044], ["Te", "4i", 0.0433, 0, 0.3246], ["Te", "4i", 0.342, 0, 0.3282], ["Te", "4i", 0.3471, 0, 0.9498]], "relaxed_in": "r²SCAN+rVV10", "before_relaxation": {"source": "a calculated one, made by putting other elements into a structure from the Materials Project or the Crystallography Open Database and relaxing it with the learned potential PET-OMat", "space_group": "C2/m", "cell": {"a": 19.47, "b": 4.142, "c": 11.303, "beta": 111.02}, "sites": [["Ga", "4i", 0.0607, 0, 0.0875], ["Ga", "4i", 0.3556, 0, 0.5906], ["Al", "4i", 0.2631, 0, 0.6969], ["Te", "4i", 0.0491, 0, 0.3193], ["Te", "4i", 0.33, 0, 0.337], ["Te", "4i", 0.3548, 0, 0.9385]]}}, "values": {"formation_energy_eV_per_atom": -0.432, "energy_above_hull_meV_per_atom": 0, "cohesive_energy_eV_per_atom": 3.32, "band_gap_eV": 1.54, "gap_is_direct": false, "least_direct_gap_eV": 1.59, "density_g_per_cm3": 4.92, "volume_Å3_per_atom": 30.88, "magnetic_order": "none", "formation_energy_with_spin_orbit_eV_per_atom": -0.424, "band_gap_with_spin_orbit_eV": 1.49, "least_direct_gap_with_spin_orbit_eV": 1.54, "dimensions_of_bonding": 2, "is_polar": false, "nearest_neighbours_Å": {"Ga–Ga": 2.43, "Ga–Al": 2.47, "Al–Te": 2.64, "Ga–Te": 2.67}, "neighbours": {"Ga1": "1 Ga at 2.43 Å and 3 Te (1 at 2.67 and 2 at 2.69 Å) [GaTe₃, with angles of 99 and 112°]", "Ga2": "1 Al at 2.47 Å and 3 Te (1 at 2.68 and 2 at 2.69 Å) [GaTe₃, with angles of 99 and 103°]", "Al": "1 Ga at 2.47 Å and 3 Te (1 at 2.64 and 2 at 2.65 Å) [AlTe₃, with angles of 101 and 109°]", "Te1": "3 Ga (1 at 2.67 and 2 at 2.69 Å)", "Te2": "2 Al at 2.65 Å and 1 Ga at 2.68 Å", "Te3": "1 Al at 2.64 Å and 2 Ga at 2.69 Å"}, "lowest_mixture_of_other_formulas": [{"formula": "GaAlTe2", "space_group": "Cm", "share_of_atoms": 0.667, "formation_energy_eV_per_atom": -0.44, "structure_is_from": "our own calculations"}, {"formula": "GaTe", "space_group": "C2/m", "share_of_atoms": 0.333, "formation_energy_eV_per_atom": -0.416, "structure_is_from": "the Materials Project"}], "energy_above_that_mixture_meV_per_atom": 0}, "notes_on_the_results": {"notes": ["DFT reaches this structure both by itself and after a learned potential has taken the relaxation's first steps. No distortion of lower symmetry was looked for, except any that an order of spins or orbitals brings, so the crystal may be unstable against one.", "Through its 3 Te, each Ga shares corners with 4 Ga (Ga–Te–Ga 95 to 99°) and 2 Al. Through its 3 Te, Al shares corners with 4 Ga and 2 Al (Al–Te–Al 101°).", "The strongest bonds, judged by their lengths, form layers, and the shortest contact between those is Te–Te at 4.05 Å.", "No moments survive from a start with parallel spins.", "The band gap is indirect, from the zone-boundary point k = (1, 0, −0.5) to a point near k = (0.67, 0, 0.23). At their nearest, the two edges' k-points lie 0.23 Å⁻¹ apart. The least direct gap lies at a point near k = (0.72, 0, 0.18). Here k is in the reciprocal axes of the conventional cell."]}, "run_times": {"relaxation_and_ground_state": ["The learned potential PET-MAD, first guess at the structure, which DFT may not use (12 atoms): 11 s on 4 vCPUs (Intel Xeon).", "r²SCAN+rVV10 single point, 3 runs (12 atoms): from 9 s (25 k-points) to 15 s (24 k-points, spin-polarised) on 4 vCPUs (AMD EPYC), summing to 39 s.", "r²SCAN+rVV10 relaxation, 4 runs (12 atoms): from 8 s (25 k-points, 5 steps) to 18 s (120 k-points, 5 steps) on 16 vCPUs (AMD EPYC), summing to 54 s.", "r²SCAN+rVV10 single point with band energies, 3 runs (12 atoms, 36 k-points): from 10 s (bands at 46 k-points) to 13 s (bands at 64 k-points) on 16 vCPUs (AMD EPYC), summing to 34 s.", "r²SCAN+rVV10 single point with band energies (12 atoms, 36 k-points, bands at 11 k-points): 12 s on 4 vCPUs (AMD EPYC).", "r²SCAN+rVV10+SOC single point with band energies (12 atoms, 25 k-points, bands at 13 k-points): 12 s on 16 vCPUs (AMD EPYC).", "Together these used 31 vCPU-minutes."]}}